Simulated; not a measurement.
{"formula": "Pd2ZrAl", "space_group": "R-3m", "property": "Bader charges", "method": {"name": "r²SCAN, with Bader's analysis of the density", "program": "our DFT code", "known_error": "In our tests on over 100 crystals, our DFT code's and VASP's mean charges of an element differed by 0.01 e in the median, and by about 0.3 e at most, in perchlorates, where our DFT code's match a calculation with all the electrons."}, "notes": ["A Bader charge is not an oxidation state: in a salt it's usually smaller, and in an alloy it also counts how the atoms share the space.", "Our own script averages the atoms' charges, and gives any maximum of the density on a bond between two like atoms of a non-metal or metalloid to those atoms.", "Electrons between the atoms, as in an electride, count as an atom's unless the density has a maximum there."], "caution": "The crystal's structure or ground state is in some doubt; see the notes after the results.", "structure": {"cell": {"a": 4.461, "c": 11.574}, "sites": [["Pd", "6c", 0, 0, 0.2372], ["Zr", "3a", 0, 0, 0], ["Al", "3b", 0, 0, 0.5]], "relaxed_in": "r²SCAN", "starting_structure": "a calculated one from the Alexandria database"}, "values": {"mean_charges_e": {"Pd": -1.5, "Zr": 1.73, "Al": 1.26}, "mean_basin_volumes_Å3": {"Pd": 21.7, "Zr": 13.1, "Al": 10.0}}, "ground_state": {"method": "r²SCAN", "program": "our DFT code", "energy_above_hull_meV_per_atom": 22, "magnetic_order": "none"}, "notes_on_the_results": {"notes": ["The remaining notes are on the crystal's structure and ground state.", "The crystal lies 22 meV per atom above another structure of this formula, one from OQMD in space group P6_3/mmc."]}, "run_times": {"this_property": ["Our DFT code, r²SCAN single point with Bader charges (4 atoms, 15×15×15 k-mesh): 46 s on 4 vCPUs (Intel Xeon)."]}}